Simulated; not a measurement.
{"formula": "Co3Ni8", "space_group": "C2/m", "property": "plasma frequency and Fermi velocity", "method": {"name": "r²SCAN", "program": "The DFT code and BoltzTraP2 26.3.1", "known_error": "In our tests on 28 metals, its plasma frequencies missed the measured ones by 13% in the median and were mostly too high, most of all in the magnets Fe and FeSn, at 1.7 and 2.6 times the measured."}, "notes": ["These are the figures of the magnetic order that is given, and can change much with that order.", "The remaining notes are on the crystal's structure and ground state.", "r²SCAN puts the magnetic metals Cr, Fe and Co too low in energy beside many of their compounds, so one that has been made can seem unstable, most of all where that element is among its competing phases.", "r²SCAN can give a metal moments that are too large, or that the real one lacks, and can choose the wrong order."], "caution": "Some of these results are doubtful; see the notes after them.", "structure": {"cell": {"a": 7.864, "b": 3.468, "c": 8.802, "beta": 104.37}, "sites": [["Co", "2a", 0, 0, 0], ["Co", "4i", 0.4572, 0, 0.1813], ["Ni", "4i", 0.0874, 0, 0.6361], ["Ni", "4i", 0.1833, 0, 0.2708], ["Ni", "4i", 0.2717, 0, 0.9096], ["Ni", "4i", 0.3621, 0, 0.5464]], "relaxed_in": "r²SCAN", "starting_structure": "a calculated one from the Alexandria database"}, "values": {"plasma_frequency_eV": null, "rms_fermi_velocity_1e5_m_per_s": null, "resistivity_times_mean_free_path_1e-16_ohm_m2": null, "spin_polarisation_of_current_percent": null}, "ground_state": {"method": "r²SCAN", "program": "dft", "energy_above_hull_meV_per_atom": 10, "magnetic_order": "ferromagnetic"}, "notes_on_the_results": {"notes": ["The sums over the Fermi surface are at 300 K, without spin–orbit coupling. The plasma frequency is Drude's, unscreened. All electrons are taken to have one mean free path λ, which isn't calculated. Correlations that make electrons heavier are left out. The figures below failed a check, so they are only a guide, and aren't given as values.", "The plasma frequency is 6.35 eV at 8° from [10−1], 6.16 along b and 5.87 at 2° from [101], with a root mean square of 6.13. The root-mean-square velocity is 4.30 × 10⁵ m/s.", "The resistivity times λ is 7.21 × 10⁻¹⁶ Ω m² at 4° from [10−1], 7.56 along b and 9.70 at 2° from [101], with a harmonic mean of 8.02.", "The mean plasma frequency is 5.56 eV for the majority spin and 2.59 eV for the minority spin, which add in squares. In these sums the two spins have 0.14 and 0.68 states per eV and atom, with root-mean-square velocities of 9.54 and 1.99 × 10⁵ m/s. With one relaxation time, the current's spin polarisation is 64%, in favour of the majority spin.", "These figures fail our check of the slopes at some points, where the interpolated ones are about 6% too shallow."]}, "run_times": {"this_property": ["r²SCAN single point with band energies, 56 runs (11 atoms, 768 k-points, spin-polarised): from 37 s (bands at 345 k-points) to 80 s (bands at 344 k-points) on 16 vCPUs (AMD EPYC), summing to 44 min.", "BoltzTraP2, band interpolation and Boltzmann transport, 3 runs (11 atoms, 22 bands): from 35 s (518 irreducible k-points) to 45 s (1,403 irreducible k-points) on 4 vCPUs (AMD EPYC), summing to 2.0 min.", "BoltzTraP2, band interpolation and Boltzmann transport, 2 runs (11 atoms, 22 bands): 1.8 min (4,075 irreducible k-points) and 7.9 min (11,012 irreducible k-points) on 32 vCPUs (AMD EPYC).", "Together these used 17 vCPU-hours."]}}